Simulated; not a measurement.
{"formula": "YPO4", "space_group": "I4_1/amd", "property": "an insulator's gap by self-consistent GW, the same whatever the starting functional", "method": {"name": "QSGW, starting from the crystal as relaxed in r²SCAN", "program": "VASP 6.6.1; our DFT code", "as_run": ["QSGW, by VASP on top of our DFT code's G₀W₀, on the structure that r²SCAN relaxed in our DFT code, without spin–orbit coupling or phonons. Starting from HSE06, the levels and orbitals are iterated in both G and the screening."], "by_quantity": ["band gap, least direct gap: QSGW"], "in_general": "Quasiparticle self-consistent GW iterates the levels and orbitals until they reproduce themselves, so it doesn't depend on the starting functional. Its screening lacks the attraction between electrons and holes and is too weak, so its gaps were 0.55 eV wider than measured ones on average over 154 crystals (Großmann and colleagues, 2025). Spin–orbit coupling and phonons, which both narrow gaps, are left out. Our DFT code calculates the first step and VASP the further cycles. Our own scripts extrapolate the first step in plane waves and k-points, add the cycles' change, corrected for their coarse mesh, and interpolate onto denser bands."}, "notes": ["QSGW, by VASP on top of our DFT code's G₀W₀, on the structure that r²SCAN relaxed in our DFT code, without spin–orbit coupling or phonons. Starting from HSE06, the levels and orbitals are iterated in both G and the screening."], "values": {"band_gap_by_QSGW_in_eV": 10.7, "least_direct_gap_by_QSGW_in_eV": 10.7}, "structure": {"origin_choice": 2, "cell": {"a": 6.904, "c": 6.025}, "sites": [["Y", "4a", 0, 0.75, 0.125], ["P", "4b", 0, 0.25, 0.375], ["O", "16h", 0, 0.0754, 0.2157]], "relaxed_in": "r²SCAN", "starting_structure": "a measured one from the Crystallography Open Database"}, "notes_on_the_results": {"notes": ["Band gap by QSGW: 10.70 eV, direct, at Γ. Other k-points, in another valley or along a flat band, lie so near an edge in energy that whether the gap is direct is too close to tell. Taken at face value, the valence band is 0.02 eV lower at a point near k = (0.05, 0, 0.24) than at Γ. In r²SCAN the conduction-band bottom lies elsewhere, at a point near k = (0.36, 0.36, 0). Here k is in the reciprocal axes of the conventional cell.", "Between the two edge states HSE06 gives a gap of 8.03 eV, one step of GW from it gives 9.74 and QSGW gives 10.70."], "on_the_method": {"caveats": ["The numerical error is about ±0.15 eV, its largest part from the first step's extrapolations."], "uncertainty_of_the_calculation": {"band gap": "0.15 eV"}}}, "run_times": {"this_calculation": ["Our DFT code, G₀W₀@HSE06 quasiparticle energies with their ground state (12 atoms, 32 k-points, 366 bands, 100 eV screening cutoff): 3.6 min on 4 vCPUs (AMD EPYC).", "Our DFT code, G₀W₀@HSE06 quasiparticle energies with their ground state (12 atoms, 4×4×4 k-mesh, 366 bands, 100 eV screening cutoff): 2.5 min on 16 vCPUs (AMD EPYC).", "Our DFT code, G₀W₀@r²SCAN quasiparticle energies with their ground state, 4 runs (12 atoms, 4 k-points): from 13 s (366 bands, 100 eV screening cutoff) to 3.9 min (1,407 bands, 260 eV screening cutoff) on 4 vCPUs, summing to 6.5 min.", "Our DFT code, r²SCAN single point with band energies (12 atoms, 4×4×4 k-mesh, bands at 10 k-points): 5 s on 4 vCPUs (Intel Xeon)."]}}